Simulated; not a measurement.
{"material": "amorphous Si₀.₆Ga₀.₄O₁.₈ on 4H-SiC", "family": "amorphous insulators on GaN and silicon carbide", "design": {"channel": "4H-SiC", "host": "Si", "guest": "Ga", "share": 0.4, "nitrogen": 0}, "what": "one periodic stack of amorphous Si₀.₆Ga₀.₄O₁.₈ and 4H-SiC(0001), with two interfaces", "formula": "Ga16C120H24O84Si144", "method": "Quenched from the melt with the learned potential PET-MAD, and partly relaxed in r²SCAN with the channel's inner planes held. The barriers use this stack's line-up, HSE06 edges for the channel, and dielectric-dependent PBE0 edges for the vibrating glass. The channel is two mirrored halves, whose backs are capped with hydrogen and face each other across a gap.", "check_against_measurements": {"summary": "Barriers for holes were compared with 18 photoemission values from three groups, mostly of simple oxides on GaN. A change of insulator within one group's values was 0.63 eV off, against 1.03 eV for predicting no change, but among the metal oxides alone it was hardly better than predicting no change. Barriers for electrons failed the same check (1.6 eV off, no better than no change), and oxynitrides, the interface's own dipole and the other properties are unchecked.", "properties": {"barrier for holes": {"bar": "missed, with an error in a change of 0.63 eV, where 0.5 was allowed and predicting no change gives 1.03", "least_change_taken_as_resolved": "0.65 eV"}}, "failed": {"barrier for electrons": "an error in a change of 1.63 eV, against a bar of 0.50 and 1.60 for predicting no change"}}, "known_limit": "Against 12 measured cases on GaN and SiC, ten of this method's conduction edges were within about 0.8 eV, as often high as low. MgO's was about 3 eV too low, and that of an oxide of Al and Ti 1.5 eV too high. So a change in the barrier for electrons between insulators was no better than predicting none.", "caveats": ["By our own rule, a cell is partly crystallised if its cations' strongest Bragg peak is over half a perfect crystal's. Glassy ones have 0.15 to 0.4 of it, and some lie between.", "The hybrid's gaps of these glasses can miss those of real films by about 2 eV either way. Silica's is 9.9 eV against a measured 8.9 (Afanas'ev and Stesmans, 2000), and MgO's barriers on GaN are 2.3 eV for holes and 0.1 for electrons, against a measured 1.2 and 2.8 (Supardan and colleagues, 2019)."], "against_photoemission": "This very pair wasn't compared. In the check's SiO₂ on 4H-SiC, the insulator's conduction edge over the channel's valence edge is 0.13 eV above one group's measured value, and the barrier for holes is 0.88 eV above one group's measured value. This design may miss by another amount.", "quench_ps": 13.8, "partly_crystallised": false, "strongest_bragg_peak_of_the_cations": 0.194, "barriers_ev": {"electrons": 0.801, "holes": 3.375}, "r2scan_gap_at_one_k_point_ev": 2.223, "largest_force_left_ev_angstrom": 0.046, "structure_from_learned_potential": {"lattice_angstrom": [[9.228, 5.328, 0.0], [-9.228, 5.328, 0.0], [0.0, 0.0, 46.875]], "sites_fractional": [["Si", 0.9973, 0.5044, 0.5854], ["Si", 0.163, 0.8342, 0.5832], ["Si", 0.9989, 0.0006, 0.5827], ["Si", 0.1669, 0.3351, 0.584], ["Si", 0.3301, 0.6717, 0.5844], ["Si", 0.33, 0.1671, 0.5818], ["Si", 0.4955, 0.4955, 0.5836], ["Si", 0.656, 0.8268, 0.5868], ["Si", 0.496, 0.9991, 0.5837], ["Si", 0.6584, 0.3288, 0.5859], ["Si", 0.8342, 0.6701, 0.5846], ["Si", 0.8314, 0.1673, 0.5859], ["C", 0.1624, 0.6678, 0.5708], ["C", 0.33, 0.999, 0.5706], ["C", 0.1631, 0.1678, 0.5696], ["C", 0.3318, 0.5037, 0.571], ["C", 0.4984, 0.8347, 0.5708], ["C", 0.4981, 0.3322, 0.5696], ["C", 0.6641, 0.6655, 0.5725], ["C", 0.8271, 0.9969, 0.5729], ["C", 0.6645, 0.1658, 0.5718], ["C", 0.8278, 0.4984, 0.5725], ["C", 0.9986, 0.8337, 0.5696], ["C", 0.9985, 0.3357, 0.5727], ["Si", 0.1657, 0.6667, 0.5307], ["Si", 0.3327, 0.9995, 0.5304], ["Si", 0.166, 0.1671, 0.5301], ["Si", 0.3331, 0.5008, 0.5309], ["Si", 0.5003, 0.8336, 0.5309], ["Si", 0.5003, 0.3334, 0.5303], ["Si", 0.6663, 0.6667, 0.5314], ["Si", 0.8313, 0.9991, 0.5316], ["Si", 0.6664, 0.1665, 0.5313], ["Si", 0.832, 0.4995, 0.5316], ["Si", 1.0, 0.8331, 0.5302], ["Si", 0.9997, 0.3339, 0.5315], ["C", 0.1667, 0.5, 0.5176], ["C", 0.3333, 0.8333, 0.5176], ["C", 0.1667, 1.0, 0.5176], ["C", 0.3333, 0.3333, 0.5176], ["C", 0.5, 0.6667, 0.5176], ["C", 0.5, 0.1667, 0.5176], ["C", 0.6667, 0.5, 0.5176], ["C", 0.8333, 0.8333, 0.5176], ["C", 0.6667, 1.0, 0.5176], ["C", 0.8333, 0.3333, 0.5176], ["C", 0.0, 0.6667, 0.5176], ["C", 0.0, 0.1667, 0.5176], ["Si", 0.1667, 0.5, 0.4772], ["Si", 0.3333, 0.8333, 0.4772], ["Si", 0.1667, 1.0, 0.4772], ["Si", 0.3333, 0.3333, 0.4772], ["Si", 0.5, 0.6667, 0.4772], ["Si", 0.5, 0.1667, 0.4772], ["Si", 0.6667, 0.5, 0.4772], ["Si", 0.8333, 0.8333, 0.4772], ["Si", 0.6667, 1.0, 0.4772], ["Si", 0.8333, 0.3333, 0.4772], ["Si", 0.0, 0.6667, 0.4772], ["Si", 0.0, 0.1667, 0.4772], ["C", 0.1667, 0.6667, 0.4637], ["C", 0.3333, 0.0, 0.4637], ["C", 0.1667, 0.1667, 0.4637], ["C", 0.3333, 0.5, 0.4637], ["C", 0.5, 0.8333, 0.4637], ["C", 0.5, 0.3333, 0.4637], ["C", 0.6667, 0.6667, 0.4637], ["C", 0.8333, 0.0, 0.4637], ["C", 0.6667, 0.1667, 0.4637], ["C", 0.8333, 0.5, 0.4637], ["C", 0.0, 0.8333, 0.4637], ["C", 0.0, 0.3333, 0.4637], ["Si", 0.1667, 0.6667, 0.4235], ["Si", 0.3333, 0.0, 0.4235], ["Si", 0.1667, 0.1667, 0.4235], ["Si", 0.3333, 0.5, 0.4235], ["Si", 0.5, 0.8333, 0.4235], ["Si", 0.5, 0.3333, 0.4235], ["Si", 0.6667, 0.6667, 0.4235], ["Si", 0.8333, 0.0, 0.4235], ["Si", 0.6667, 0.1667, 0.4235], ["Si", 0.8333, 0.5, 0.4235], ["Si", 0.0, 0.8333, 0.4235], ["Si", 0.0, 0.3333, 0.4235], ["C", 1.0, 0.5, 0.4102], ["C", 0.1667, 0.8333, 0.4102], ["C", 0.0, 0.0, 0.4102], ["C", 0.1667, 0.3333, 0.4102], ["C", 0.3333, 0.6667, 0.4102], ["C", 0.3333, 0.1667, 0.4102], ["C", 0.5, 0.5, 0.4102], ["C", 0.6667, 0.8333, 0.4102], ["C", 0.5, 1.0, 0.4102], ["C", 0.6667, 0.3333, 0.4102], ["C", 0.8333, 0.6667, 0.4102], ["C", 0.8333, 0.1667, 0.4102], ["Si", 1.0, 0.5, 0.3698], ["Si", 0.1667, 0.8333, 0.3698], ["Si", 0.0, 0.0, 0.3698], ["Si", 0.1667, 0.3333, 0.3698], ["Si", 0.3333, 0.6667, 0.3698], ["Si", 0.3333, 0.1667, 0.3698], ["Si", 0.5, 0.5, 0.3698], ["Si", 0.6667, 0.8333, 0.3698], ["Si", 0.5, 1.0, 0.3698], ["Si", 0.6667, 0.3333, 0.3698], ["Si", 0.8333, 0.6667, 0.3698], ["Si", 0.8333, 0.1667, 0.3698], ["C", 0.1667, 0.6667, 0.3563], ["C", 0.3333, 0.0, 0.3563], ["C", 0.1667, 0.1667, 0.3563], ["C", 0.3333, 0.5, 0.3563], ["C", 0.5, 0.8333, 0.3563], ["C", 0.5, 0.3333, 0.3563], ["C", 0.6667, 0.6667, 0.3563], ["C", 0.8333, 0.0, 0.3563], ["C", 0.6667, 0.1667, 0.3563], ["C", 0.8333, 0.5, 0.3563], ["C", 0.0, 0.8333, 0.3563], ["C", 0.0, 0.3333, 0.3563], ["H", 0.1667, 0.6667, 0.3335], ["H", 0.3333, 0.0, 0.3335], ["H", 0.1667, 0.1667, 0.3335], ["H", 0.3333, 0.5, 0.3335], ["H", 0.5, 0.8333, 0.3335], ["H", 0.5, 0.3333, 0.3335], ["H", 0.6667, 0.6667, 0.3335], ["H", 0.8333, 0.0, 0.3335], ["H", 0.6667, 0.1667, 0.3335], ["H", 0.8333, 0.5, 0.3335], ["H", 0.0, 0.8333, 0.3335], ["H", 0.0, 0.3333, 0.3335], ["Si", 0.003, 0.5076, 0.9978], ["Si", 0.1685, 0.8351, 0.0014], ["Si", 0.0124, 0.0088, 0.9982], ["Si", 0.1686, 0.3391, 0.0009], ["Si", 0.3381, 0.6707, 0.0001], ["Si", 0.3393, 0.1739, 0.0022], ["Si", 0.5063, 0.504, 0.9985], ["Si", 0.671, 0.8378, 0.9997], ["Si", 0.5018, 0.0034, 0.9994], ["Si", 0.6696, 0.3376, 0.9998], ["Si", 0.8395, 0.6711, 0.0004], ["Si", 0.834, 0.1714, 0.9989], ["C", 0.1698, 0.669, 0.0134], ["C", 0.3354, 0.0027, 0.0137], ["C", 0.1704, 0.1724, 0.014], ["C", 0.3389, 0.504, 0.0128], ["C", 0.5041, 0.8378, 0.0133], ["C", 0.5044, 0.339, 0.014], ["C", 0.6713, 0.6707, 0.0129], ["C", 0.8412, 0.0057, 0.0115], ["C", 0.6676, 0.169, 0.013], ["C", 0.8376, 0.5042, 0.0135], ["C", 0.0036, 0.8392, 0.0131], ["C", 0.0005, 0.339, 0.0125], ["Si", 0.1668, 0.6665, 0.0536], ["Si", 0.3339, 0.0002, 0.0539], ["Si", 0.1667, 0.1674, 0.054], ["Si", 0.3347, 0.5007, 0.0534], ["Si", 0.5007, 0.8341, 0.0535], ["Si", 0.5011, 0.3348, 0.0539], ["Si", 0.6672, 0.667, 0.0534], ["Si", 0.8352, 0.0011, 0.0529], ["Si", 0.6668, 0.167, 0.0534], ["Si", 0.8342, 0.5005, 0.0535], ["Si", 0.0002, 0.8345, 0.0537], ["Si", 0.9995, 0.3346, 0.0532], ["C", 0.1667, 0.5, 0.067], ["C", 0.3333, 0.8333, 0.067], ["C", 0.1667, 1.0, 0.067], ["C", 0.3333, 0.3333, 0.067], ["C", 0.5, 0.6667, 0.067], ["C", 0.5, 0.1667, 0.067], ["C", 0.6667, 0.5, 0.067], ["C", 0.8333, 0.8333, 0.067], ["C", 0.6667, 1.0, 0.067], ["C", 0.8333, 0.3333, 0.067], ["C", 0.0, 0.6667, 0.067], ["C", 0.0, 0.1667, 0.067], ["Si", 0.1667, 0.5, 0.1074], ["Si", 0.3333, 0.8333, 0.1074], ["Si", 0.1667, 1.0, 0.1074], ["Si", 0.3333, 0.3333, 0.1074], ["Si", 0.5, 0.6667, 0.1074], ["Si", 0.5, 0.1667, 0.1074], ["Si", 0.6667, 0.5, 0.1074], ["Si", 0.8333, 0.8333, 0.1074], ["Si", 0.6667, 1.0, 0.1074], ["Si", 0.8333, 0.3333, 0.1074], ["Si", 0.0, 0.6667, 0.1074], ["Si", 0.0, 0.1667, 0.1074], ["C", 0.1667, 0.6667, 0.1209], ["C", 0.3333, 0.0, 0.1209], ["C", 0.1667, 0.1667, 0.1209], ["C", 0.3333, 0.5, 0.1209], ["C", 0.5, 0.8333, 0.1209], ["C", 0.5, 0.3333, 0.1209], ["C", 0.6667, 0.6667, 0.1209], ["C", 0.8333, 0.0, 0.1209], ["C", 0.6667, 0.1667, 0.1209], ["C", 0.8333, 0.5, 0.1209], ["C", 0.0, 0.8333, 0.1209], ["C", 0.0, 0.3333, 0.1209], ["Si", 0.1667, 0.6667, 0.1612], ["Si", 0.3333, 0.0, 0.1612], ["Si", 0.1667, 0.1667, 0.1612], ["Si", 0.3333, 0.5, 0.1612], ["Si", 0.5, 0.8333, 0.1612], ["Si", 0.5, 0.3333, 0.1612], ["Si", 0.6667, 0.6667, 0.1612], ["Si", 0.8333, 0.0, 0.1612], ["Si", 0.6667, 0.1667, 0.1612], ["Si", 0.8333, 0.5, 0.1612], ["Si", 0.0, 0.8333, 0.1612], ["Si", 0.0, 0.3333, 0.1612], ["C", 1.0, 0.5, 0.1745], ["C", 0.1667, 0.8333, 0.1745], ["C", 0.0, 0.0, 0.1745], ["C", 0.1667, 0.3333, 0.1745], ["C", 0.3333, 0.6667, 0.1745], ["C", 0.3333, 0.1667, 0.1745], ["C", 0.5, 0.5, 0.1745], ["C", 0.6667, 0.8333, 0.1745], ["C", 0.5, 1.0, 0.1745], ["C", 0.6667, 0.3333, 0.1745], ["C", 0.8333, 0.6667, 0.1745], ["C", 0.8333, 0.1667, 0.1745], ["Si", 1.0, 0.5, 0.2149], ["Si", 0.1667, 0.8333, 0.2149], ["Si", 0.0, 0.0, 0.2149], ["Si", 0.1667, 0.3333, 0.2149], ["Si", 0.3333, 0.6667, 0.2149], ["Si", 0.3333, 0.1667, 0.2149], ["Si", 0.5, 0.5, 0.2149], ["Si", 0.6667, 0.8333, 0.2149], ["Si", 0.5, 1.0, 0.2149], ["Si", 0.6667, 0.3333, 0.2149], ["Si", 0.8333, 0.6667, 0.2149], ["Si", 0.8333, 0.1667, 0.2149], ["C", 0.1667, 0.6667, 0.2283], ["C", 0.3333, 0.0, 0.2283], ["C", 0.1667, 0.1667, 0.2283], ["C", 0.3333, 0.5, 0.2283], ["C", 0.5, 0.8333, 0.2283], ["C", 0.5, 0.3333, 0.2283], ["C", 0.6667, 0.6667, 0.2283], ["C", 0.8333, 0.0, 0.2283], ["C", 0.6667, 0.1667, 0.2283], ["C", 0.8333, 0.5, 0.2283], ["C", 0.0, 0.8333, 0.2283], ["C", 0.0, 0.3333, 0.2283], ["H", 0.1667, 0.6667, 0.2511], ["H", 0.3333, 0.0, 0.2511], ["H", 0.1667, 0.1667, 0.2511], ["H", 0.3333, 0.5, 0.2511], ["H", 0.5, 0.8333, 0.2511], ["H", 0.5, 0.3333, 0.2511], ["H", 0.6667, 0.6667, 0.2511], ["H", 0.8333, 0.0, 0.2511], ["H", 0.6667, 0.1667, 0.2511], ["H", 0.8333, 0.5, 0.2511], ["H", 0.0, 0.8333, 0.2511], ["H", 0.0, 0.3333, 0.2511], ["O", 0.5278, 0.6935, 0.7636], ["O", 0.0518, 0.0272, 0.9627], ["O", 0.3784, 0.0385, 0.6665], ["O", 0.8652, 0.7027, 0.6191], ["Si", 0.8311, 0.0147, 0.7377], ["O", 0.2754, 0.2381, 0.8459], ["Si", 0.0136, 0.5268, 0.6541], ["Ga", 0.0546, 0.3682, 0.7279], ["O", 0.5119, 0.2225, 0.8312], ["O", 0.743, 0.0038, 0.9192], ["O", 0.714, 0.3684, 0.8678], ["O", 0.8347, 0.1716, 0.6204], ["O", 0.0143, 0.9699, 0.8783], ["O", 0.0794, 0.9434, 0.7633], ["Si", 0.1293, 0.0561, 0.7902], ["O", 0.2144, 0.2344, 0.9226], ["Si", 0.3296, 0.3221, 0.6307], ["Si", 0.4118, 0.5867, 0.7413], ["O", 0.6404, 0.3121, 0.6203], ["O", 0.5915, 0.3645, 0.7693], ["O", 0.2597, 0.0259, 0.9234], ["O", 0.323, 0.2822, 0.6631], ["O", 0.1776, 0.2145, 0.7752], ["Ga", 0.0066, 0.6716, 0.9418], ["Si", 0.1875, 0.365, 0.7847], ["O", 0.6641, 0.7285, 0.8116], ["O", 0.7429, 0.2478, 0.9144], ["Si", 0.667, 0.8391, 0.931], ["Ga", 0.8728, 0.9243, 0.6792], ["Si", 0.0506, 0.9022, 0.73], ["O", 0.1914, 0.0096, 0.7107], ["O", 0.0203, 0.5078, 0.7176], ["O", 0.9186, 0.5756, 0.6726], ["Si", 0.0044, 0.8483, 0.6325], ["O", 0.427, 0.5822, 0.6618], ["O", 0.6684, 0.3465, 0.9656], ["Si", 0.8521, 0.1972, 0.6552], ["O", 0.2708, 0.7649, 0.9204], ["O", 0.3281, 0.6955, 0.6181], ["Ga", 0.5138, 0.8907, 0.7061], ["Si", 0.3404, 0.129, 0.8362], ["O", 0.8234, 0.1722, 0.9645], ["O", 0.7827, 0.7037, 0.8589], ["O", 0.6962, 0.1667, 0.667], ["O", 0.3415, 0.6736, 0.9657], ["O", 0.3017, 0.4412, 0.8099], ["O", 0.7732, 0.6834, 0.7652], ["O", 0.0092, 0.5252, 0.9628], ["Ga", 0.0547, 0.412, 0.8626], ["O", 0.7809, 0.9332, 0.7683], ["O", 0.6708, 0.8418, 0.9654], ["O", 0.2705, 0.0636, 0.8051], ["O", 0.196, 0.3961, 0.7005], ["Si", 0.6789, 0.343, 0.8346], ["O", 0.503, 0.746, 0.9193], ["Ga", 0.1673, 0.9413, 0.8889], ["O", 0.0472, 0.5122, 0.8313], ["Si", 0.6628, 0.6192, 0.836], ["Si", 0.9182, 0.574, 0.708], ["O", 0.1606, 0.8309, 0.966], ["O", 0.474, 0.4652, 0.6179], ["O", 0.0263, 0.7698, 0.9071], ["Si", 0.8074, 0.4005, 0.8972], ["O", 0.3378, 0.1755, 0.9673], ["O", 0.0004, 0.8707, 0.6656], ["O", 0.7837, 0.5178, 0.9159], ["Si", 0.3568, 0.0628, 0.7009], ["O", 0.6947, 0.9648, 0.7175], ["O", 0.0009, 0.528, 0.6198], ["O", 0.3879, 0.6858, 0.717], ["O", 0.0088, 0.018, 0.8143], ["O", 0.9324, 0.5247, 0.7803], ["O", 0.9762, 0.4726, 0.8903], ["O", 0.1628, 0.3386, 0.9665], ["O", 0.1831, 0.6516, 0.6643], ["O", 0.5026, 0.514, 0.8484], ["O", 0.4664, 0.4852, 0.7246], ["O", 0.0094, 0.9883, 0.6172], ["O", 0.4774, 0.9954, 0.619], ["Ga", 0.2843, 0.5801, 0.6834], ["O", 0.8486, 0.6677, 0.9649], ["Ga", 0.5796, 0.3857, 0.7326], ["O", 0.7485, 0.7571, 0.9201], ["O", 0.9226, 0.943, 0.7198], ["Ga", 0.0209, 0.0938, 0.8499], ["Ga", 0.342, 0.348, 0.6978], ["O", 0.1888, 0.3302, 0.6187], ["Si", 0.1514, 0.3397, 0.9323], ["O", 0.9956, 0.7383, 0.7209], ["Ga", 0.3311, 0.9213, 0.9437], ["Si", 0.5598, 0.7442, 0.6538], ["Si", 0.3398, 0.6667, 0.9311], ["Ga", 0.3288, 0.8358, 0.6423], ["O", 0.6257, 0.8009, 0.6215], ["O", 0.4238, 0.9831, 0.7188], ["O", 0.2441, 0.4573, 0.865], ["Si", 0.2064, 0.1155, 0.9448], ["O", 0.1538, 0.8411, 0.6203], ["O", 0.249, 0.473, 0.7554], ["O", 0.9111, 0.1014, 0.6695], ["O", 0.2951, 0.0065, 0.8602], ["O", 0.3291, 0.1802, 0.6163], ["O", 0.9894, 0.258, 0.9204], ["Si", 0.3301, 0.4165, 0.8434], ["Ga", 0.679, 0.5053, 0.948], ["Si", 0.8211, 0.1702, 0.93], ["O", 0.692, 0.7762, 0.6742], ["O", 0.9778, 0.3653, 0.6619], ["Si", 0.9516, 0.4275, 0.8045], ["O", 0.5229, 0.5101, 0.9636], ["O", 0.4924, 0.0003, 0.9645], ["Si", 0.6916, 0.7622, 0.7779], ["O", 0.4843, 0.8432, 0.6664], ["O", 0.2462, 0.5016, 0.9208], ["O", 0.0288, 0.3459, 0.7879], ["O", 0.7041, 0.5016, 0.8204], ["O", 0.7516, 0.4808, 0.716], ["Ga", 0.7621, 0.5197, 0.7798], ["O", 0.9607, 0.2172, 0.8545], ["Ga", 0.5532, 0.156, 0.6445], ["O", 0.9364, 0.1858, 0.7381], ["O", 0.7837, 0.3099, 0.8151], ["O", 0.4363, 0.2398, 0.709], ["Ga", 0.8682, 0.7789, 0.8919]]}, "structure_after_r2scan": {"lattice_angstrom": [[9.228, 5.328, 0.0], [-9.228, 5.328, 0.0], [0.0, 0.0, 46.875]], "sites_fractional": [["Si", 0.9964, 0.5001, 0.5857], ["Si", 0.1628, 0.8311, 0.5834], ["Si", 0.9986, 0.9975, 0.5831], ["Si", 0.1692, 0.3324, 0.5851], ["Si", 0.3293, 0.6684, 0.5846], ["Si", 0.3308, 0.1647, 0.582], ["Si", 0.4976, 0.4939, 0.5831], ["Si", 0.6556, 0.8232, 0.5865], ["Si", 0.4959, 0.9959, 0.5839], ["Si", 0.6583, 0.3255, 0.5861], ["Si", 0.8335, 0.6667, 0.5844], ["Si", 0.8306, 0.1624, 0.5861], ["C", 0.1616, 0.6644, 0.5711], ["C", 0.33, 0.9967, 0.5709], ["C", 0.1632, 0.165, 0.5702], ["C", 0.3322, 0.5013, 0.5714], ["C", 0.4976, 0.8316, 0.571], ["C", 0.4985, 0.3296, 0.5695], ["C", 0.6647, 0.6635, 0.572], ["C", 0.8273, 0.9939, 0.573], ["C", 0.6648, 0.163, 0.572], ["C", 0.8278, 0.4956, 0.5727], ["C", 0.9986, 0.8315, 0.5698], ["C", 0.9992, 0.3321, 0.5735], ["Si", 0.1655, 0.6661, 0.5309], ["Si", 0.3326, 0.9992, 0.5305], ["Si", 0.1659, 0.1667, 0.5304], ["Si", 0.3329, 0.5004, 0.5311], ["Si", 0.5002, 0.8332, 0.5309], ["Si", 0.5004, 0.3328, 0.5303], ["Si", 0.6664, 0.6663, 0.5312], ["Si", 0.8313, 0.9984, 0.5316], ["Si", 0.6664, 0.166, 0.5314], ["Si", 0.8318, 0.4988, 0.5316], ["Si", 0.0001, 0.8328, 0.5302], ["Si", 0.0001, 0.3332, 0.5318], ["C", 0.1667, 0.5, 0.5176], ["C", 0.3333, 0.8333, 0.5176], ["C", 0.1667, 1.0, 0.5176], ["C", 0.3333, 0.3333, 0.5176], ["C", 0.5, 0.6667, 0.5176], ["C", 0.5, 0.1667, 0.5176], ["C", 0.6667, 0.5, 0.5176], ["C", 0.8333, 0.8333, 0.5176], ["C", 0.6667, 1.0, 0.5176], ["C", 0.8333, 0.3333, 0.5176], ["C", 0.0, 0.6667, 0.5176], ["C", 0.0, 0.1667, 0.5176], ["Si", 0.1667, 0.5, 0.4772], ["Si", 0.3333, 0.8333, 0.4772], ["Si", 0.1667, 1.0, 0.4772], ["Si", 0.3333, 0.3333, 0.4772], ["Si", 0.5, 0.6667, 0.4772], ["Si", 0.5, 0.1667, 0.4772], ["Si", 0.6667, 0.5, 0.4772], ["Si", 0.8333, 0.8333, 0.4772], ["Si", 0.6667, 1.0, 0.4772], ["Si", 0.8333, 0.3333, 0.4772], ["Si", 0.0, 0.6667, 0.4772], ["Si", 0.0, 0.1667, 0.4772], ["C", 0.1667, 0.6667, 0.4637], ["C", 0.3333, 0.0, 0.4637], ["C", 0.1667, 0.1667, 0.4637], ["C", 0.3333, 0.5, 0.4637], ["C", 0.5, 0.8333, 0.4637], ["C", 0.5, 0.3333, 0.4637], ["C", 0.6667, 0.6667, 0.4637], ["C", 0.8333, 0.0, 0.4637], ["C", 0.6667, 0.1667, 0.4637], ["C", 0.8333, 0.5, 0.4637], ["C", 0.0, 0.8333, 0.4637], ["C", 0.0, 0.3333, 0.4637], ["Si", 0.1667, 0.6667, 0.4235], ["Si", 0.3333, 0.0, 0.4235], ["Si", 0.1667, 0.1667, 0.4235], ["Si", 0.3333, 0.5, 0.4235], ["Si", 0.5, 0.8333, 0.4235], ["Si", 0.5, 0.3333, 0.4235], ["Si", 0.6667, 0.6667, 0.4235], ["Si", 0.8333, 0.0, 0.4235], ["Si", 0.6667, 0.1667, 0.4235], ["Si", 0.8333, 0.5, 0.4235], ["Si", 0.0, 0.8333, 0.4235], ["Si", 0.0, 0.3333, 0.4235], ["C", 1.0, 0.5, 0.4102], ["C", 0.1667, 0.8333, 0.4102], ["C", 0.0, 0.0, 0.4102], ["C", 0.1667, 0.3333, 0.4102], ["C", 0.3333, 0.6667, 0.4102], ["C", 0.3333, 0.1667, 0.4102], ["C", 0.5, 0.5, 0.4102], ["C", 0.6667, 0.8333, 0.4102], ["C", 0.5, 1.0, 0.4102], ["C", 0.6667, 0.3333, 0.4102], ["C", 0.8333, 0.6667, 0.4102], ["C", 0.8333, 0.1667, 0.4102], ["Si", 1.0, 0.5, 0.3698], ["Si", 0.1667, 0.8333, 0.3698], ["Si", 0.0, 0.0, 0.3698], ["Si", 0.1667, 0.3333, 0.3698], ["Si", 0.3333, 0.6667, 0.3698], ["Si", 0.3333, 0.1667, 0.3698], ["Si", 0.5, 0.5, 0.3698], ["Si", 0.6667, 0.8333, 0.3698], ["Si", 0.5, 1.0, 0.3698], ["Si", 0.6667, 0.3333, 0.3698], ["Si", 0.8333, 0.6667, 0.3698], ["Si", 0.8333, 0.1667, 0.3698], ["C", 0.1667, 0.6667, 0.3563], ["C", 0.3333, 0.0, 0.3563], ["C", 0.1667, 0.1667, 0.3563], ["C", 0.3333, 0.5, 0.3563], ["C", 0.5, 0.8333, 0.3563], ["C", 0.5, 0.3333, 0.3563], ["C", 0.6667, 0.6667, 0.3563], ["C", 0.8333, 0.0, 0.3563], ["C", 0.6667, 0.1667, 0.3563], ["C", 0.8333, 0.5, 0.3563], ["C", 0.0, 0.8333, 0.3563], ["C", 0.0, 0.3333, 0.3563], ["H", 0.1667, 0.6667, 0.3335], ["H", 0.3333, 0.0, 0.3335], ["H", 0.1667, 0.1667, 0.3335], ["H", 0.3333, 0.5, 0.3335], ["H", 0.5, 0.8333, 0.3335], ["H", 0.5, 0.3333, 0.3335], ["H", 0.6667, 0.6667, 0.3335], ["H", 0.8333, 0.0, 0.3335], ["H", 0.6667, 0.1667, 0.3335], ["H", 0.8333, 0.5, 0.3335], ["H", 0.0, 0.8333, 0.3335], ["H", 0.0, 0.3333, 0.3335], ["Si", 0.0021, 0.5038, 0.9989], ["Si", 0.1684, 0.8338, 0.0023], ["Si", 0.01, 0.0063, 0.9987], ["Si", 0.1677, 0.337, 0.001], ["Si", 0.3369, 0.6686, 0.0006], ["Si", 0.3374, 0.1711, 0.0019], ["Si", 0.5046, 0.5019, 0.9987], ["Si", 0.6696, 0.8351, 1.0], ["Si", 0.501, 0.0016, 0.9996], ["Si", 0.6686, 0.3362, 0.9996], ["Si", 0.8377, 0.6676, 0.0006], ["Si", 0.8331, 0.1684, 0.9994], ["C", 0.1695, 0.6675, 0.0138], ["C", 0.335, 0.0017, 0.0139], ["C", 0.1696, 0.1708, 0.0139], ["C", 0.3372, 0.502, 0.0129], ["C", 0.5033, 0.836, 0.0133], ["C", 0.5027, 0.3362, 0.0138], ["C", 0.6704, 0.6687, 0.013], ["C", 0.8393, 0.003, 0.0118], ["C", 0.6673, 0.1678, 0.0128], ["C", 0.8364, 0.5017, 0.0138], ["C", 0.0021, 0.8367, 0.0132], ["C", 0.9998, 0.3357, 0.0128], ["Si", 0.1668, 0.6662, 0.0538], ["Si", 0.334, 0.0002, 0.054], ["Si", 0.1667, 0.1672, 0.0539], ["Si", 0.3345, 0.5002, 0.0534], ["Si", 0.5006, 0.8339, 0.0535], ["Si", 0.5005, 0.3342, 0.0537], ["Si", 0.6671, 0.6665, 0.0534], ["Si", 0.8349, 0.0006, 0.053], ["Si", 0.6665, 0.1668, 0.0533], ["Si", 0.8338, 0.4999, 0.0536], ["Si", 0.9997, 0.8339, 0.0537], ["Si", 0.9993, 0.334, 0.0533], ["C", 0.1667, 0.5, 0.067], ["C", 0.3333, 0.8333, 0.067], ["C", 0.1667, 1.0, 0.067], ["C", 0.3333, 0.3333, 0.067], ["C", 0.5, 0.6667, 0.067], ["C", 0.5, 0.1667, 0.067], ["C", 0.6667, 0.5, 0.067], ["C", 0.8333, 0.8333, 0.067], ["C", 0.6667, 1.0, 0.067], ["C", 0.8333, 0.3333, 0.067], ["C", 0.0, 0.6667, 0.067], ["C", 0.0, 0.1667, 0.067], ["Si", 0.1667, 0.5, 0.1074], ["Si", 0.3333, 0.8333, 0.1074], ["Si", 0.1667, 1.0, 0.1074], ["Si", 0.3333, 0.3333, 0.1074], ["Si", 0.5, 0.6667, 0.1074], ["Si", 0.5, 0.1667, 0.1074], ["Si", 0.6667, 0.5, 0.1074], ["Si", 0.8333, 0.8333, 0.1074], ["Si", 0.6667, 1.0, 0.1074], ["Si", 0.8333, 0.3333, 0.1074], ["Si", 0.0, 0.6667, 0.1074], ["Si", 0.0, 0.1667, 0.1074], ["C", 0.1667, 0.6667, 0.1209], ["C", 0.3333, 0.0, 0.1209], ["C", 0.1667, 0.1667, 0.1209], ["C", 0.3333, 0.5, 0.1209], ["C", 0.5, 0.8333, 0.1209], ["C", 0.5, 0.3333, 0.1209], ["C", 0.6667, 0.6667, 0.1209], ["C", 0.8333, 0.0, 0.1209], ["C", 0.6667, 0.1667, 0.1209], ["C", 0.8333, 0.5, 0.1209], ["C", 0.0, 0.8333, 0.1209], ["C", 0.0, 0.3333, 0.1209], ["Si", 0.1667, 0.6667, 0.1612], ["Si", 0.3333, 0.0, 0.1612], ["Si", 0.1667, 0.1667, 0.1612], ["Si", 0.3333, 0.5, 0.1612], ["Si", 0.5, 0.8333, 0.1612], ["Si", 0.5, 0.3333, 0.1612], ["Si", 0.6667, 0.6667, 0.1612], ["Si", 0.8333, 0.0, 0.1612], ["Si", 0.6667, 0.1667, 0.1612], ["Si", 0.8333, 0.5, 0.1612], ["Si", 0.0, 0.8333, 0.1612], ["Si", 0.0, 0.3333, 0.1612], ["C", 1.0, 0.5, 0.1745], ["C", 0.1667, 0.8333, 0.1745], ["C", 0.0, 0.0, 0.1745], ["C", 0.1667, 0.3333, 0.1745], ["C", 0.3333, 0.6667, 0.1745], ["C", 0.3333, 0.1667, 0.1745], ["C", 0.5, 0.5, 0.1745], ["C", 0.6667, 0.8333, 0.1745], ["C", 0.5, 1.0, 0.1745], ["C", 0.6667, 0.3333, 0.1745], ["C", 0.8333, 0.6667, 0.1745], ["C", 0.8333, 0.1667, 0.1745], ["Si", 1.0, 0.5, 0.2149], ["Si", 0.1667, 0.8333, 0.2149], ["Si", 0.0, 0.0, 0.2149], ["Si", 0.1667, 0.3333, 0.2149], ["Si", 0.3333, 0.6667, 0.2149], ["Si", 0.3333, 0.1667, 0.2149], ["Si", 0.5, 0.5, 0.2149], ["Si", 0.6667, 0.8333, 0.2149], ["Si", 0.5, 1.0, 0.2149], ["Si", 0.6667, 0.3333, 0.2149], ["Si", 0.8333, 0.6667, 0.2149], ["Si", 0.8333, 0.1667, 0.2149], ["C", 0.1667, 0.6667, 0.2283], ["C", 0.3333, 0.0, 0.2283], ["C", 0.1667, 0.1667, 0.2283], ["C", 0.3333, 0.5, 0.2283], ["C", 0.5, 0.8333, 0.2283], ["C", 0.5, 0.3333, 0.2283], ["C", 0.6667, 0.6667, 0.2283], ["C", 0.8333, 0.0, 0.2283], ["C", 0.6667, 0.1667, 0.2283], ["C", 0.8333, 0.5, 0.2283], ["C", 0.0, 0.8333, 0.2283], ["C", 0.0, 0.3333, 0.2283], ["H", 0.1667, 0.6667, 0.2511], ["H", 0.3333, 0.0, 0.2511], ["H", 0.1667, 0.1667, 0.2511], ["H", 0.3333, 0.5, 0.2511], ["H", 0.5, 0.8333, 0.2511], ["H", 0.5, 0.3333, 0.2511], ["H", 0.6667, 0.6667, 0.2511], ["H", 0.8333, 0.0, 0.2511], ["H", 0.6667, 0.1667, 0.2511], ["H", 0.8333, 0.5, 0.2511], ["H", 0.0, 0.8333, 0.2511], ["H", 0.0, 0.3333, 0.2511], ["O", 0.5049, 0.654, 0.7644], ["O", 0.0468, 0.0229, 0.9631], ["O", 0.3666, 0.0101, 0.6669], ["O", 0.8623, 0.6966, 0.6189], ["Si", 0.8152, 0.9751, 0.7382], ["O", 0.254, 0.1985, 0.8457], ["Si", 0.0074, 0.5083, 0.6543], ["Ga", 0.037, 0.3255, 0.7261], ["O", 0.4891, 0.181, 0.8308], ["O", 0.7503, 0.9953, 0.9197], ["O", 0.6851, 0.3254, 0.8682], ["O", 0.8292, 0.156, 0.6207], ["O", 0.9878, 0.9262, 0.8785], ["O", 0.0566, 0.9023, 0.7638], ["Si", 0.1064, 0.0141, 0.7909], ["O", 0.2113, 0.2303, 0.9228], ["Si", 0.3435, 0.3252, 0.6311], ["Si", 0.3918, 0.5466, 0.7417], ["O", 0.6405, 0.3056, 0.6206], ["O", 0.5737, 0.3201, 0.7698], ["O", 0.2431, 0.0121, 0.9233], ["O", 0.3585, 0.2894, 0.6632], ["O", 0.1588, 0.174, 0.7763], ["Ga", 0.0149, 0.6714, 0.9451], ["Si", 0.1649, 0.3235, 0.785], ["O", 0.6433, 0.6884, 0.8121], ["O", 0.7328, 0.2326, 0.9163], ["Si", 0.6653, 0.8302, 0.9315], ["Ga", 0.8599, 0.9009, 0.6788], ["Si", 0.0294, 0.8595, 0.7305], ["O", 0.1719, 0.962, 0.7114], ["O", 0.9987, 0.4647, 0.7184], ["O", 0.9072, 0.548, 0.6735], ["Si", 0.0021, 0.8408, 0.6322], ["O", 0.4172, 0.5647, 0.6597], ["O", 0.6683, 0.348, 0.9655], ["Si", 0.8421, 0.1792, 0.6553], ["O", 0.2668, 0.7623, 0.9214], ["O", 0.3249, 0.689, 0.6186], ["Ga", 0.4987, 0.8519, 0.7066], ["Si", 0.318, 0.0884, 0.8366], ["O", 0.8234, 0.1653, 0.9649], ["O", 0.7576, 0.6628, 0.8597], ["O", 0.6885, 0.1559, 0.667], ["O", 0.3391, 0.6703, 0.966], ["O", 0.2765, 0.4021, 0.8104], ["O", 0.7464, 0.6374, 0.7654], ["O", 0.0097, 0.5187, 0.9638], ["Ga", 0.0306, 0.3724, 0.8633], ["O", 0.7625, 0.891, 0.7685], ["O", 0.6692, 0.8359, 0.9657], ["O", 0.2449, 0.0175, 0.806], ["O", 0.1834, 0.3595, 0.6993], ["Si", 0.6553, 0.3017, 0.8349], ["O", 0.5007, 0.7475, 0.9197], ["Ga", 0.1461, 0.9106, 0.8899], ["O", 0.03, 0.4719, 0.8312], ["Si", 0.6393, 0.5782, 0.8366], ["Si", 0.8984, 0.5327, 0.7085], ["O", 0.1624, 0.8302, 0.9669], ["O", 0.4852, 0.4664, 0.6175], ["O", 0.0118, 0.7404, 0.909], ["Si", 0.7859, 0.377, 0.8968], ["O", 0.3322, 0.1671, 0.9669], ["O", 0.9937, 0.8557, 0.6655], ["O", 0.7528, 0.4964, 0.9124], ["Si", 0.3382, 0.0211, 0.7017], ["O", 0.6793, 0.9322, 0.7183], ["O", 0.9968, 0.5178, 0.6203], ["O", 0.3719, 0.6458, 0.7167], ["O", 0.9848, 0.9775, 0.8147], ["O", 0.912, 0.4847, 0.781], ["O", 0.9527, 0.4472, 0.8884], ["O", 0.1611, 0.3361, 0.9665], ["O", 0.1748, 0.6287, 0.6655], ["O", 0.4786, 0.4729, 0.8486], ["O", 0.4485, 0.4449, 0.726], ["O", 0.0086, 0.9831, 0.6178], ["O", 0.4768, 0.9881, 0.6193], ["Ga", 0.2716, 0.546, 0.6821], ["O", 0.8478, 0.6609, 0.9649], ["Ga", 0.5618, 0.3438, 0.7334], ["O", 0.7337, 0.7342, 0.9212], ["O", 0.905, 0.9041, 0.7198], ["Ga", 0.9912, 0.0489, 0.8505], ["Ga", 0.3267, 0.3088, 0.6989], ["O", 0.1989, 0.3292, 0.6199], ["Si", 0.1508, 0.3376, 0.9324], ["O", 0.9712, 0.6936, 0.7229], ["Ga", 0.3305, 0.9229, 0.9439], ["Si", 0.5516, 0.727, 0.6526], ["Si", 0.3378, 0.6652, 0.9316], ["Ga", 0.3281, 0.8281, 0.6428], ["O", 0.6235, 0.7934, 0.6212], ["O", 0.4064, 0.9418, 0.7192], ["O", 0.219, 0.4125, 0.8661], ["Si", 0.1992, 0.1086, 0.9447], ["O", 0.1516, 0.835, 0.6205], ["O", 0.2282, 0.4307, 0.7553], ["O", 0.8941, 0.08, 0.6711], ["O", 0.2757, 0.9712, 0.8615], ["O", 0.3347, 0.1788, 0.6167], ["O", 0.9879, 0.2565, 0.9206], ["Si", 0.3056, 0.3753, 0.8439], ["Ga", 0.6741, 0.5034, 0.9473], ["Si", 0.8202, 0.1612, 0.9306], ["O", 0.6804, 0.7519, 0.6736], ["O", 0.9733, 0.346, 0.6615], ["Si", 0.9313, 0.3865, 0.805], ["O", 0.5196, 0.5073, 0.9639], ["O", 0.491, 0.9989, 0.9646], ["Si", 0.6694, 0.7203, 0.7782], ["O", 0.4792, 0.8252, 0.6667], ["O", 0.245, 0.5003, 0.9209], ["O", 0.0058, 0.3025, 0.7884], ["O", 0.6818, 0.4612, 0.821], ["O", 0.7305, 0.4353, 0.7154], ["Ga", 0.7415, 0.4783, 0.7806], ["O", 0.9365, 0.1766, 0.8556], ["Ga", 0.5472, 0.1476, 0.6441], ["O", 0.9263, 0.146, 0.7386], ["O", 0.7636, 0.2708, 0.8161], ["O", 0.4101, 0.1952, 0.7112], ["Ga", 0.8426, 0.7246, 0.8934]]}, "definitions": "The barrier for holes is the channel's valence edge less the insulator's, and that for electrons is the insulator's conduction edge less the channel's. By our own rule, the glass's valence edge passes over one filled level for every 20 anions, which in oxides usually puts it 0.2 to 0.7 eV under the highest, and with nitrogen can put it further. Its conduction edge passes over up to as many empty levels that are spread over fewer than ten atoms.", "run_times": ["r²SCAN and HSE06 on the channel's crystal (8 atoms): 8 s on 16 vCPUs (Intel Xeon).", "melt, quench and vibrations of the glass with PET-MAD, 6 runs (112 atoms): 2,393 to 4,398 s each on 4 vCPUs (AMD EPYC).", "r²SCAN relaxation of the glass in the DFT code, 6 runs (112 atoms): 117 to 2,294 s each on 16 vCPUs (AMD EPYC, Intel Xeon).", "levels of the glass in the DFT code, once with HSE06 and twice with dielectric-dependent PBE0, 6 runs (112 atoms): 257 to 358 s each on 16 vCPUs (AMD EPYC).", "melt and quench of the insulator on the channel with PET-MAD, 10 runs (292 atoms): 528 to 5,545 s each on 16 vCPUs (AMD EPYC, Intel Xeon).", "r²SCAN relaxation of the stack in the DFT code, 10 runs (388 atoms): 215 to 471 s each on 16 vCPUs (Intel Xeon)."]}